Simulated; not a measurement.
{"series": "decomposition of an adsorbed fragment, as the top layers change (reaction: SiHCl₂* → SiHCl* + Cl*; crystal: Si; face: (001)-2×1; cover of the other sites: none; site: the two atoms of one dimer; other atom's group: H)", "what_changes": "the top layers", "about": "These values are gathered from the members' own records, and the series may have further members that aren't given here. A pair of members is compared in the methods that have both. The methods disagree on it if two put it in opposite orders, each by more than any stated margin, and it's otherwise too close to tell if one is within that margin. Signs are counted likewise. A percentage is null where the mean size is within the margin. Agreement between methods doesn't show that they're right.", "quantities": [{"quantity": "the barrier from the lowest earlier minimum on the surface to the saddle, in eV", "methods_and_checks": ["Plane-wave PAW DFT on slabs in the DFT code, with no zero-point terms. A learned potential proposed the structures, r²SCAN+rVV10 converged them, and any other method is a single point on those. This sort of step missed our check against measurements. Against a barrier that we estimated from the measured lifetime of SiH₃ on Si(001) and an assumed prefactor, with zero-point terms added and the lowest of our mechanisms, r²SCAN+rVV10 was 0.34 eV too low (36% of its size). On the same structures the error was 0.34 eV (37%) in HSE06-D3(BJ), 0.53 eV (56%) in rev-vdW-DF2, 0.40 eV (43%) in RPBE. RPBE has no dispersion term, so can put a state that dispersion binds, as it does a large adsorbed molecule, far too high. The methods' agreement is therefore also counted without it."], "members": [{"member": "the crystal's own, at the two atoms of one dimer (Si–SiHCl₂ and Si–H)", "note": "Its own record lists a doubt.", "r²SCAN+rVV10": 0.6, "HSE06-D3(BJ)": 0.62, "rev-vdW-DF2": 0.53, "RPBE": 0.71}, {"member": "with its top layer of Ge, at the two atoms of one dimer (Ge–SiHCl₂ and Ge–H)", "r²SCAN+rVV10": 0.79, "HSE06-D3(BJ)": 0.82, "rev-vdW-DF2": 0.73, "RPBE": 0.88}], "agreement": {"margin": 0.03, "all methods but RPBE": {"on_each_member's_sign": {"agree": 2, "disagree": 0}, "on_each_pair's_order": {"agree": 1, "disagree": 0}}, "all methods": {"on_each_member's_sign": {"agree": 2, "disagree": 0}, "on_each_pair's_order": {"agree": 1, "disagree": 0}}, "HSE06-D3(BJ) against r²SCAN+rVV10": {"on_each_member's_sign": {"agree": 2, "disagree": 0}, "on_each_pair's_order": {"agree": 1, "disagree": 0}, "mean_difference": 0.025, "mean_absolute_difference_as_percent_of_the_mean_size": 3.6, "mean_absolute_difference_in_changes_between_members_as_percent_of_their_mean_size": 5.3}, "rev-vdW-DF2 against r²SCAN+rVV10": {"on_each_member's_sign": {"agree": 2, "disagree": 0}, "on_each_pair's_order": {"agree": 1, "disagree": 0}, "mean_difference": -0.065, "mean_absolute_difference_as_percent_of_the_mean_size": 9.4, "mean_absolute_difference_in_changes_between_members_as_percent_of_their_mean_size": 5.3}, "RPBE against r²SCAN+rVV10": {"on_each_member's_sign": {"agree": 2, "disagree": 0}, "on_each_pair's_order": {"agree": 1, "disagree": 0}, "mean_difference": 0.1, "mean_absolute_difference_as_percent_of_the_mean_size": 14.4, "mean_absolute_difference_in_changes_between_members_as_percent_of_their_mean_size": 10.5}}}, {"quantity": "the largest rise on the whole way from the reactants to the products, any desorption included, in eV", "methods_and_checks": ["Plane-wave PAW DFT on slabs in the DFT code, with no zero-point terms. A learned potential proposed the structures, r²SCAN+rVV10 converged them, and any other method is a single point on those. This sort of step missed our check against measurements. Against a barrier that we estimated from the measured lifetime of SiH₃ on Si(001) and an assumed prefactor, with zero-point terms added and the lowest of our mechanisms, r²SCAN+rVV10 was 0.34 eV too low (36% of its size). On the same structures the error was 0.34 eV (37%) in HSE06-D3(BJ), 0.53 eV (56%) in rev-vdW-DF2, 0.40 eV (43%) in RPBE. RPBE has no dispersion term, so can put a state that dispersion binds, as it does a large adsorbed molecule, far too high. The methods' agreement is therefore also counted without it."], "members": [{"member": "the crystal's own, at the two atoms of one dimer (Si–SiHCl₂ and Si–H)", "note": "Its own record lists a doubt.", "r²SCAN+rVV10": 0.6, "HSE06-D3(BJ)": 0.62, "rev-vdW-DF2": 0.53, "RPBE": 0.71}, {"member": "with its top layer of Ge, at the two atoms of one dimer (Ge–SiHCl₂ and Ge–H)", "r²SCAN+rVV10": 0.79, "HSE06-D3(BJ)": 0.82, "rev-vdW-DF2": 0.73, "RPBE": 0.88}], "agreement": {"margin": 0.03, "all methods but RPBE": {"on_each_member's_sign": {"agree": 2, "disagree": 0}, "on_each_pair's_order": {"agree": 1, "disagree": 0}}, "all methods": {"on_each_member's_sign": {"agree": 2, "disagree": 0}, "on_each_pair's_order": {"agree": 1, "disagree": 0}}, "HSE06-D3(BJ) against r²SCAN+rVV10": {"on_each_member's_sign": {"agree": 2, "disagree": 0}, "on_each_pair's_order": {"agree": 1, "disagree": 0}, "mean_difference": 0.025, "mean_absolute_difference_as_percent_of_the_mean_size": 3.6, "mean_absolute_difference_in_changes_between_members_as_percent_of_their_mean_size": 5.3}, "rev-vdW-DF2 against r²SCAN+rVV10": {"on_each_member's_sign": {"agree": 2, "disagree": 0}, "on_each_pair's_order": {"agree": 1, "disagree": 0}, "mean_difference": -0.065, "mean_absolute_difference_as_percent_of_the_mean_size": 9.4, "mean_absolute_difference_in_changes_between_members_as_percent_of_their_mean_size": 5.3}, "RPBE against r²SCAN+rVV10": {"on_each_member's_sign": {"agree": 2, "disagree": 0}, "on_each_pair's_order": {"agree": 1, "disagree": 0}, "mean_difference": 0.1, "mean_absolute_difference_as_percent_of_the_mean_size": 14.4, "mean_absolute_difference_in_changes_between_members_as_percent_of_their_mean_size": 10.5}}}, {"quantity": "the reaction energy, in eV", "methods_and_checks": ["Plane-wave PAW DFT on slabs in the DFT code, with no zero-point terms. A learned potential proposed the structures, r²SCAN+rVV10 converged them, and any other method is a single point on those. This sort of step missed our check against measurements. Against a barrier that we estimated from the measured lifetime of SiH₃ on Si(001) and an assumed prefactor, with zero-point terms added and the lowest of our mechanisms, r²SCAN+rVV10 was 0.34 eV too low (36% of its size). On the same structures the error was 0.34 eV (37%) in HSE06-D3(BJ), 0.53 eV (56%) in rev-vdW-DF2, 0.40 eV (43%) in RPBE. RPBE has no dispersion term, so can put a state that dispersion binds, as it does a large adsorbed molecule, far too high. The methods' agreement is therefore also counted without it."], "members": [{"member": "the crystal's own, at the two atoms of one dimer (Si–SiHCl₂ and Si–H)", "note": "Its own record lists a doubt.", "r²SCAN+rVV10": -0.81, "HSE06-D3(BJ)": -0.76, "rev-vdW-DF2": -0.7, "RPBE": -0.75}, {"member": "with its top layer of Ge, at the two atoms of one dimer (Ge–SiHCl₂ and Ge–H)", "r²SCAN+rVV10": -0.03, "HSE06-D3(BJ)": -0.01, "rev-vdW-DF2": 0.09, "RPBE": -0.01}], "agreement": {"margin": 0.03, "all methods but RPBE": {"on_each_member's_sign": {"agree": 1, "disagree": 0, "too_close_to_tell": 1}, "on_each_pair's_order": {"agree": 1, "disagree": 0}}, "all methods": {"on_each_member's_sign": {"agree": 1, "disagree": 0, "too_close_to_tell": 1}, "on_each_pair's_order": {"agree": 1, "disagree": 0}}, "HSE06-D3(BJ) against r²SCAN+rVV10": {"on_each_member's_sign": {"agree": 1, "disagree": 0, "too_close_to_tell": 1}, "on_each_pair's_order": {"agree": 1, "disagree": 0}, "mean_difference": 0.035, "mean_absolute_difference_as_percent_of_the_mean_size": 8.3, "mean_absolute_difference_in_changes_between_members_as_percent_of_their_mean_size": 3.8}, "rev-vdW-DF2 against r²SCAN+rVV10": {"on_each_member's_sign": {"agree": 1, "disagree": 0, "too_close_to_tell": 1}, "on_each_pair's_order": {"agree": 1, "disagree": 0}, "mean_difference": 0.115, "mean_absolute_difference_as_percent_of_the_mean_size": 27.4, "mean_absolute_difference_in_changes_between_members_as_percent_of_their_mean_size": 1.3}, "RPBE against r²SCAN+rVV10": {"on_each_member's_sign": {"agree": 1, "disagree": 0, "too_close_to_tell": 1}, "on_each_pair's_order": {"agree": 1, "disagree": 0}, "mean_difference": 0.04, "mean_absolute_difference_as_percent_of_the_mean_size": 9.5, "mean_absolute_difference_in_changes_between_members_as_percent_of_their_mean_size": 5.1}}}]}